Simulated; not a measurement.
{"formula": "Sr4Bi2S", "space_group": "I4/mmm", "property": "effective masses", "method": {"name": "r²SCAN+rVV10 without spin–orbit coupling or phonons, as the bare bands' conductivity masses, averaged over each edge's carriers at 300 K", "program": "The DFT code and BoltzTraP2 26.3.1", "known_error": "In our tests on two lead chalcogenides, of whose gaps spin–orbit coupling takes much, masses without it were about four times the measured ones or more."}, "notes": ["A carrier's mass is the harmonic mean over directions.", "The distance to the next band is the least at one k-point, among the states within 0.1 eV of the edge.", "The remaining notes are on the crystal's structure and ground state.", "The ground state's two gaps alone don't show whether spin–orbit coupling has inverted the bands.", "Without spin–orbit coupling, the gap in r²SCAN+rVV10 of a compound of Pb, Bi or Po can be far wider than the real one, as it is in PbTe and Bi₂Te₃.", "With spin–orbit coupling a gap in r²SCAN+rVV10 is usually too narrow, unless the bands are inverted, so it needn't be nearer the real one than the gap without."], "caution": "Some of these results are doubtful; see the notes after them.", "structure": {"cell": {"a": 5.476, "c": 17.468}, "sites": [["Sr", "4c", 0, 0.5, 0], ["Sr", "4e", 0, 0, 0.1757], ["Bi", "4e", 0, 0, 0.3661], ["S", "2a", 0, 0, 0]], "relaxed_in": "r²SCAN+rVV10", "starting_structure": "a calculated one from the Open Quantum Materials Database"}, "values": {"electron_mass_mₑ": 0.12, "electron_masses_by_direction_mₑ": {"in the ab plane": 0.12, "along c": 0.14}, "electron_density_of_states_mass_mₑ": 0.11, "effective_density_of_conduction_states_at_300_K_per_cm3": 9.5e+17, "conduction_bottom_at": "Γ", "distance_to_the_next_conduction_band_eV": 0.35, "hole_mass_mₑ": 0.41, "hole_masses_by_direction_mₑ": {"in the ab plane": 1.1, "along c": 0.18}, "hole_density_of_states_mass_mₑ": 0.63, "effective_density_of_valence_states_at_300_K_per_cm3": 1.3e+19, "valence_top_at": "Γ", "distance_to_the_next_valence_band_eV": 0.17}, "ground_state": {"method": "r²SCAN+rVV10", "program": "dft", "energy_above_hull_meV_per_atom": 77, "magnetic_order": "none"}, "notes_on_the_results": {"notes": ["Spin–orbit coupling, which is left out, takes much of HSE06's gap, so the real masses may be far from these, and even several times lighter.", "Spin–orbit coupling may invert these bands, which would make these masses false."]}, "run_times": {"this_property": ["r²SCAN+rVV10 single point with band energies, 2 runs (7 atoms, 100 k-points): 10 s (bands at 30 k-points) and 12 s (bands at 66 k-points) on 4 vCPUs (AMD EPYC).", "r²SCAN+rVV10 single point with band energies, 4 runs (7 atoms, 100 k-points): from 6 s (bands at 103 k-points) to 13 s (bands at 320 k-points) on 16 vCPUs (AMD EPYC), summing to 39 s.", "BoltzTraP2, band interpolation and Boltzmann transport (7 atoms, 6 bands, 267 irreducible k-points): 7 s on 4 vCPUs (AMD EPYC).", "Together these used 12 vCPU-minutes."]}}